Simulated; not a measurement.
{"formula": "AgAuF5", "space_group": "C2/c", "property": "a calculation that gave no result", "of": {"calculation": "magnetocrystalline anisotropy", "settings": {"functional": "r2SCAN", "self-consistent": false}}, "method": {"name": "magnetocrystalline anisotropy, for the crystal as relaxed in r²SCAN+rVV10", "program": "dft"}, "notes": ["The remaining notes are on the crystal's structure and ground state.", "Without a U, the gap in r²SCAN+rVV10 of a compound with moments on an open d shell can be several times too narrow.", "r²SCAN+rVV10 can choose the wrong magnetic order, or give one to a crystal that really has none."], "structure": {"cell": {"a": 6.434, "b": 7.357, "c": 7.851, "beta": 90.61}, "sites": [["Ag", "4a", 0, 0, 0], ["Au", "4e", 0, 0.4303, 0.25], ["F", "4e", 0, 0.9179, 0.25], ["F", "8f", 0.1362, 0.2423, 0.3814], ["F", "8f", 0.1432, 0.395, 0.8935]], "relaxed_in": "r²SCAN+rVV10", "starting_structure": "a calculated one from the Alexandria database"}, "ground_state": {"method": "r²SCAN+rVV10", "program": "dft", "energy_above_hull_meV_per_atom": 37, "magnetic_order": "antiferromagnetic"}, "notes_on_the_results": {"notes": ["The anisotropy is not settled, since second variation couldn't be solved, and self-consistent runs alone aren't made for an order of so low a symmetry. The finest k-mesh has 54 points, with a smearing of 0.05 eV.", "The remaining notes are on the crystal's structure and ground state.", "Another structure of this formula, one built by analogy with a form of CuAuF₅, in space group P-1, lies 30 meV per atom below the crystal."]}, "run_times": {"this_calculation": ["r²SCAN single point with force-theorem magnetic anisotropy, stopped by an error (28 atoms, 54 k-points, spin-polarised): 63 s on 16 vCPUs (AMD EPYC).", "r²SCAN single point (28 atoms, 54 k-points, spin-polarised): 26 s on 16 vCPUs (AMD EPYC).", "pymatgen, Ewald sums of magnetic dipoles: 1 s on 4 vCPUs (AMD EPYC).", "Together these used 24 vCPU-minutes."]}}